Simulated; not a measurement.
{"formula": "CaYAu5Ga2", "space_group": "P4/mmm", "property": "optical response and colour of a metal", "method": {"name": "r²SCAN", "program": "dft", "known_error": "In our tests on 21 metals, its reflectance near 633 nm missed the measured one by 4 percentage points in the median, but by 19 to 28 in copper, TiN and AuAl₂, and in an earlier test by 38 in VN."}, "notes": ["The spectrum is that of independent particles, without local fields or spin–orbit coupling. The free electrons' damping isn't calculated, but taken as 0.1 eV. The transitions between bands are smeared by 0.1 eV, and their lifetimes, which would smooth peaks and dips, are left out.", "A reflectance is a flat surface's at normal incidence, and the colour is that of its mirror reflection in daylight. They and ε are means over polarisations. The film is free-standing and has that mean ε, and the sunlight is AM1.5G. The sphere is far smaller than the wavelength, and a value for a range is a mean over photon energy.", "r²SCAN puts the filled d bands of Au too high, so any transitions from them begin too low, in a true metal by some tenths of an eV.", "The lowest plasmon is taken as the first energy at which ε₁ rises through zero with an ε₂ under 2, or under 5 if that zero is sharp. The strongest peak of energy loss can lie far higher. Over 8 eV ε₁ often grazes zero, so the plasmon can be many eV wide, and another zero could have counted. Its energy hasn't been tested against measurement."], "values": {"unscreened_plasma_energy_of_free_electrons_eV": 5.44, "least_unscreened_plasma_energy_over_polarisations_eV": 5.15, "polarisation_of_plasmon_and_onset": "none, as they are those of the mean ε", "lowest_plasmon_eV": 11.72, "interband_onset_eV": null, "reflectance_percent": {"450 nm": 63, "550 nm": 63, "633 nm": 62, "650 nm": 62}, "permittivity_at_633_nm": {"ε1": -7.8, "ε2": 19}, "interband_ε2": {"0.5 eV": 114, "0.75 eV": 56, "1 eV": 30, "1.25 eV": 21, "1.5 eV": 20, "2 eV": 18, "3 eV": 9.3, "5 eV": 5.3}, "plasmonic_quality_−ε1/ε2_at_633_nm": 0.42, "colour_CIELAB": {"L*": 83, "a*": 0, "b*": 0, "C*": 0}, "sunlight_absorbed_by_an_opaque_piece_percent": 32, "daylight_through_a_10_nm_film_percent": 25, "width_of_hyperbolic_range_eV": 0.0, "absorption_of_a_small_sphere_in_water_um2_per_um3": {"400 to 700 nm": 18, "700 to 1350 nm": 5.0}, "mean_interband_ε2_from_800_to_2500_nm": 41}, "structure": {"cell": {"a": 4.451, "c": 8.961}, "sites": [["Ca", "1a", 0, 0, 0], ["Y", "1b", 0, 0, 0.5], ["Au", "1c", 0.5, 0.5, 0], ["Au", "4i", 0, 0.5, 0.2294], ["Ga", "2h", 0.5, 0.5, 0.3656]], "relaxed_in": "r²SCAN", "starting_structure": "a calculated one from the Alexandria database"}, "ground_state": {"method": "r²SCAN", "program": "dft", "energy_above_hull_meV_per_atom": 94, "magnetic_order": "none"}, "notes_on_the_results": {"notes": ["The free electrons' plasma energy is 5.44 eV (5.6 across c and 5.2 along c). With the transitions between bands, the lowest plasmon lies at 11.72 eV, where the mean ε₁ rises through zero and ε₂, with the free electrons' part, is 1.3.", "The mean ε₂ of the transitions between bands is already over 1 at 0.3 eV, the lowest energy that is looked at, so no onset is given. A clear window, in which it stays under 1 just above the plasmon, is looked for only where the plasmon lies under 5 eV.", "At 633 nm, depending on the polarisation, it reflects 60% across c and 67% along c, a contrast of 8 points by the unrounded values.", "The absorption of a small sphere of it in water has no strong, clear peak between 0.5 and 5 eV, but rises to 78 μm² per μm³ by 5 eV. The sphere's plasmon needs ε₁ near −3.5 and a small ε₂.", "From 5.62 eV to 6.42 eV, ε₁ is negative for one polarisation and positive for another. But to count as hyperbolic it has to be larger in size than ε₂ in both, and no such range is 0.05 eV wide. Within that stretch it comes nearest at 6.12 eV, where ε is −0.82 + 4.4i across c and 0.50 + 4.8i along c."]}, "run_times": {"this_property": ["r²SCAN single point with independent-particle optics (9 atoms, 384 k-points, 192-point k-mesh for the optics, 136 bands, k·p interpolation between the k-points): 89 s on 4 vCPUs (AMD EPYC)."]}}